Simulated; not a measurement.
{"formula": "Ta2NbW5", "space_group": "I4/mmm", "property": "orbital make-up of the electronic states", "method": {"name": "r²SCAN, with Löwdin's projections of the states", "program": "our DFT code", "known_error": "In our tests on 61 crystals, our DFT code and VASP agreed within 0.05 eV on a centre and 1 point on a share nine times in ten, but another choice of orbitals often changes a share by 10 to 60% of itself, and typically moves a centre by 0.1 eV, or by 0.3 for an early metal's d and 0.7 for a metal's p."}, "notes": ["Our DFT code projects the states on free atoms' orbitals, made orthogonal by Löwdin's method, and our own script averages over energy, so counts and shares are approximate.", "A shell's centre is the mean energy of the middle 80% of its filled states, over all its element's atoms, and its marks are the means around their 10% and 90% points. Its count includes its share of the bonds, so a formally empty shell has one too.", "Energies are from the Fermi level, and states are counted down to −17 eV. A shell may have gaps between its marks, so its centre is a mean and needn't be a level. Weight in a distant band can pull a mark far out, and the centre too.", "Densities of states are of both spins, and are converged to about 5%, except beside narrow peaks and in dips. Those at the Fermi level are averaged over about 0.1 eV, so beside a steep edge they take in its tail.", "The rest of the states lies in shells that aren't named, such as most elements' outer s, or in no orbital, as between the atoms. Most metals' empty p shells aren't projected on, so their neighbours' counts and shares take in part of that weight.", "These states are calculated without spin–orbit coupling, which would split Ta 5d and W 5d."], "values": {"filled_shells": {"Ta 5d": {"electrons_per_atom": 4.0, "centre_eV": -2.27, "lower_mark_eV": -4.5, "upper_mark_eV": -0.6}, "Nb 4d": {"electrons_per_atom": 4.3, "centre_eV": -2.33, "lower_mark_eV": -4.6, "upper_mark_eV": -0.6}, "W 5d": {"electrons_per_atom": 5.0, "centre_eV": -2.3, "lower_mark_eV": -4.4, "upper_mark_eV": -0.7}}, "states_at_the_fermi_level_per_eV_per_atom": 0.41, "mean_states_per_eV_per_atom_in_ranges_from_the_fermi_level": {"−1.5 to 0 eV": 1.15, "−0.3 to 0 eV": 0.57, "0 to 0.3 eV": 0.38, "0 to 1.5 eV": 0.38}, "shares_at_the_fermi_level_percent": {"W 5d": 51, "Ta 5d": 17, "Nb 4d": 9, "the rest": 23}, "states_at_the_fermi_level_per_eV_per_atom_of_its_element": {"Ta 5d": 0.28, "Nb 4d": 0.28, "W 5d": 0.33}}, "structure": {"cell": {"a": 4.538, "c": 12.846}, "sites": [["Ta", "4e", 0, 0, 0.2499], ["Nb", "2a", 0, 0, 0], ["W", "2b", 0, 0, 0.5], ["W", "8g", 0, 0.5, 0.1234]], "relaxed_in": "r²SCAN", "starting_structure": "a calculated one from the Alexandria database"}, "ground_state": {"method": "r²SCAN", "program": "our DFT code", "energy_above_hull_meV_per_atom": 14, "magnetic_order": "none"}, "notes_on_the_results": {"notes": ["Within 1.5 eV of the Fermi level the density of states, per eV and atom and averaged over about 0.1 eV, is highest (1.72) at −1.05 eV. It stays above half of that from −2.68 to −0.33 eV, which reaches beyond those 1.5 eV. Within 1.5 eV of the Fermi level it is lowest (0.33) at +0.70 eV."]}, "run_times": {"this_property": ["Our DFT code, r²SCAN single point with density of states (8 atoms, 8×8×8 k-mesh, 15×15×15 k-mesh for the density of states): 10 s on 16 vCPUs (AMD EPYC)."]}}